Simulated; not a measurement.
{"formula": "ScGa3N4", "space_group": "Cm", "property": "point defect", "of": {"defect": "Si on Ga's site", "site": ["Ga", "2a", 0.4974, 0, 0.4916]}, "method": {"name": "r²SCAN supercell at one k-point, searched from several starting structures in PBEsol, corrected for its size, and set against HSE06's band edges, with the energies of the states that are stable or nearly so from a larger supercell of 144 atoms", "program": "VASP 6.6.1, with our DFT code for the band edges and the permittivity, and pydefect 0.10.1 for the correction", "known_error": "Twenty donors' levels were 0.15 eV from measured ones on average, but the seven deeper than 0.1 eV were 0.4 off and the worst 1.4; formation energies were 0.5 eV off for Schottky and Frenkel pairs, nearly all in halides, and a like calculation of neutral oxygen vacancies was 0.8 eV off; those tests had no larger supercell."}, "notes": ["A DX centre isn't ruled out, since the search has missed that deep state of charge −1 in other such donors. Only the nearest neighbours are listed, so longer bonds may be left out. An element's sites are numbered in the order in which the structure lists them. HSE06 often makes so wide a gap too narrow, by a few tenths of an eV or, in the widest, by over 2 eV, so levels may lie further from one edge or both than is given, and one just inside the true gap may be missed. The edges' error also passes into the formation energies of charged states, and of those with a shallow or localised carrier.", "The remaining notes are on the crystal's structure and ground state.", "The gap in r²SCAN is typically 20 to 30% too narrow, by our tests."], "caution": "Some of these results are doubtful; see the notes after them.", "values": {"host_band_gap_eV": 3.39, "stable_charges": [1, 0], "transition_levels": [{"charges": "+1/0", "above_valence_band_eV": 3.36, "below_conduction_band_eV": 0.02, "kind": "shallow donor"}], "formation_energy_with_fermi_level_at_valence_band_top_eV": {"+1": -2.54, "0": 0.83}, "formation_energy_with_fermi_level_in_mid_gap_eV": -0.84, "growth_for_these_energies": {"favours_the_defect": "most", "chemical_potentials_from_elements_at_0_K_eV": {"Si": -1.25, "Ga": 0.0}, "in_equilibrium_with": ["the phases into which the crystal would decompose, in its place", "elemental Ga", "solid ScN from the Materials Project", "solid Si₃N₄ from the Materials Project"]}}, "structure": {"cell": {"a": 11.922, "b": 3.263, "c": 5.664, "beta": 118.33}, "sites": [["Sc", "2a", 0, 0, 0], ["Ga", "2a", 0.2433, 0, 0.9038], ["Ga", "2a", 0.4974, 0, 0.4916], ["Ga", "2a", 0.7493, 0, 0.4161], ["N", "2a", 0.057, 0, 0.7067], ["N", "2a", 0.3067, 0, 0.3015], ["N", "2a", 0.5645, 0, 0.242], ["N", "2a", 0.8014, 0, 0.8011]], "relaxed_in": "r²SCAN", "starting_structure": "an ordered model of a disordered alloy, made by putting other elements into a structure from the Materials Project or the Crystallography Open Database and relaxing it with the learned potential PET-OMat"}, "ground_state": {"method": "r²SCAN", "program": "our DFT code", "energy_above_hull_meV_per_atom": 135, "magnetic_order": "none"}, "notes_on_the_results": {"notes": ["Charges from +1 to −1 were calculated, in a supercell of 72 atoms whose images lie 9.8 Å apart. There, at one mean-value k-point, away from Γ, VASP relaxed 34 defect structures with PBEsol, and then, with r²SCAN, the best at each charge that the defect held. A relaxation stops, often at its first step in the second functional, once it is predicted to gain under 4 meV more in the first or 8 meV in the second, and that gain is counted. One that runs out of steps may have up to 50 meV left. The size correction (after Kumagai and Oba) uses a static permittivity of 10.5 to 11.8 by axis. Each of three sites of Ga had its own search through the charges. The numbers here are for the site Ga2, on which the defect costs least in r²SCAN, to within 0.05 eV, at a charge of +1.", "Aligned by the mean electrostatic potential, HSE06's valence-band top lies 0.54 eV below r²SCAN's, and its conduction-band bottom 0.28 eV above r²SCAN's, whose gap is 2.57 eV with the supercell's settings. Unless it is said below, a deep level stays put while those edges move, so its depth changes by that edge's shift.", "With r²SCAN, VASP also relaxed the states that are stable or nearly so in a larger supercell, of 144 atoms whose images lie 12.4 Å apart, and corrected them likewise. That changed their energies by −0.04 eV at +1. The results include those changes, while the structures and any other state's energy are the first cell's. Counting from the valence-band top, the first cell alone gave (+1/0) shallow, about 0.025 eV from the conduction-band bottom by a hydrogen-like model.", "The level (+1/0) is shallow: no deeper state of its electron was found by a search that began in PBEsol, and a hydrogen-like model with a calculated band mass of 0.22 free-electron masses binds it by roughly 0.025 eV.", "At a charge of +1, it has 4 N at 1.74 to 1.83 Å, where Ga had 4 N at 1.93 to 2.00 Å.", "These energies put the crystal 135 meV per atom above its competing phases of other formulas, so it is taken as level with them, which narrows the chemical potentials' range or fixes them.", "The levels on the other sites are only for information, and are from r²SCAN's energies in the first supercell, counted from HSE06's valence-band top. On Ga1 it costs 0.17 eV more in mid-gap, and has (+1/0) shallow, about 0.025 eV from the conduction-band bottom by a hydrogen-like model. On Ga3 it costs 0.17 eV more in mid-gap, and has (+1/0) shallow, about 0.025 eV from the conduction-band bottom by a hydrogen-like model.", "With the Fermi level at the valence-band top, the formation energy is 6.42 eV at a charge of −1. By these runs that charge is never stable, and in a larger cell the defect may not keep it.", "N₂ is taken as no richer than at 1000 K and 1 bar, and all else is at 0 K. With the Fermi level less than 2.54 eV above the valence-band top its energy is below zero, so it would form until it had pushed the Fermi level back. No growth is in equilibrium with so unstable a crystal. Its own atoms' chemical potentials are on average 0.14 eV higher than those that are used, and one element's may be several times that, which would shift the formation energies, but not the levels."]}, "run_times": {"this_property": ["Our DFT code, r²SCAN single point (8 atoms, 96 k-points): 5 s on 4 vCPUs (Intel Xeon 6975P-C).", "Our DFT code, HSE06 single point with band energies (8 atoms, 108 k-points, bands at 4 k-points): 42 s on 16 vCPUs (AMD EPYC).", "Our DFT code, r²SCAN single point with band energies (8 atoms, 225 k-points, bands at 4 k-points): 8 s on 4 vCPUs (AMD EPYC 9R45).", "Our DFT code, r²SCAN DFPT Γ-point phonons, permittivity and Born charges with their ground state (8 atoms, 160 k-points, further k-points of its own for the field's response): 17 s on 16 vCPUs (AMD EPYC).", "pydefect, finite-size charge corrections, 32 runs: 2 to 3 s each on 4 vCPUs, summing to 66 s.", "Its runs, timed or not, include those on the perfect crystal, and any on an element, but not those behind its hull of competing phases."]}}